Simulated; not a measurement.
{"formula": "BaFeN2", "space_group": "C2/c", "property": "altermagnetism and spin splitting", "method": {"name": "r²SCAN", "program": "dft", "known_error": "Its classing of a given order agreed with a second analysis for all 137 antiferromagnets in our tests, so it is as sure as the calculated order and structure."}, "notes": ["The remaining notes are on the crystal's structure and ground state.", "r²SCAN can give a metal moments that are too large, or that the real one lacks, and can choose the wrong order."], "caution": "The crystal's structure or ground state is in some doubt; see the notes after the results.", "structure": {"cell": {"a": 6.168, "b": 9.686, "c": 4.656, "beta": 109.96}, "sites": [["Ba", "4e", 0, 0.1497, 0.25], ["Fe", "4e", 0, 0.5069, 0.25], ["N", "8f", 0.1937, 0.4127, 0.1003]], "relaxed_in": "r²SCAN", "starting_structure": "a calculated one from the Alexandria database"}, "values": {"is_altermagnet": false, "largest_spin_moment_within_a_sphere_μB": 2.0}, "ground_state": {"method": "r²SCAN", "program": "dft", "energy_above_hull_meV_per_atom": 43, "magnetic_order": "antiferromagnetic"}, "notes_on_the_results": {"notes": ["In the calculated order, spins are opposed in all of the Fe–Fe pairs at 2.33 Å. The real crystal's pattern can be another.", "It isn't an altermagnet, since a translation takes one spin's atoms to the other's, which makes the two spins' bands the same at every k-point. None of the orders that were searched is one.", "The remaining notes are on the crystal's structure and ground state.", "The crystal lies 43 meV per atom above another structure of this formula, one built by analogy with a form of BaMnN₂, in space group Cmce.", "Without a U, r²SCAN may turn an insulating nitride with moments into a metal: in our tests HSE06 opened a gap of over 0.3 eV in 12 of 40 such metals."]}}